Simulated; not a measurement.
{"formula": "Pt12AgZn3", "space_group": "P4/mmm", "property": "orbital make-up of the electronic states", "method": {"name": "r²SCAN, with Löwdin's projections of the states", "program": "our DFT code", "known_error": "In our tests on 61 crystals, our DFT code and VASP agreed within 0.05 eV on a centre and 1 point on a share nine times in ten, but another choice of orbitals often changes a share by 10 to 60% of itself, and typically moves a centre by 0.1 eV, or by 0.3 for an early metal's d and 0.7 for a metal's p."}, "notes": ["Our DFT code projects the states on free atoms' orbitals, made orthogonal by Löwdin's method, and our own script averages over energy, so counts and shares are approximate.", "A shell's centre is the mean energy of the middle 80% of its filled states, over all its element's atoms, and its marks are the means around their 10% and 90% points. Its count includes its share of the bonds, so a formally empty shell has one too.", "In our tests against measurement (in arXiv:1505.05245 and arXiv:2007.11150), r²SCAN put the d states of Zn and Cd 1.6 to 3.2 eV too high.", "Energies are from the Fermi level, and states are counted down to −12 eV, or −17 for Zn 3d. A shell may have gaps between its marks, so its centre is a mean and needn't be a level. Weight in a distant band can pull a mark far out, and the centre too.", "Densities of states are of both spins, and are converged to about 5%, except beside narrow peaks and in dips. Those at the Fermi level are averaged over about 0.1 eV, so beside a steep edge they take in its tail.", "The rest of the states lies in shells that aren't named, such as most elements' outer s, or in no orbital, as between the atoms. Most metals' empty p shells aren't projected on, so their neighbours' counts and shares take in part of that weight.", "These states are calculated without spin–orbit coupling, which would split Pt 5d."], "values": {"filled_shells": {"Pt 5d": {"electrons_per_atom": 9.0, "centre_eV": -3.3, "lower_mark_eV": -6.0, "upper_mark_eV": -1.0}, "Ag 4d": {"electrons_per_atom": 9.8, "centre_eV": -4.64, "lower_mark_eV": -6.2, "upper_mark_eV": -2.0}, "Zn 3d": {"electrons_per_atom": 10.0, "centre_eV": -7.2, "lower_mark_eV": -7.5, "upper_mark_eV": -5.9}}, "states_at_the_fermi_level_per_eV_per_atom": 0.8, "mean_states_per_eV_per_atom_in_ranges_from_the_fermi_level": {"−1.5 to 0 eV": 1.04, "−0.3 to 0 eV": 0.7, "0 to 0.3 eV": 0.83, "0 to 1.5 eV": 0.39}, "shares_at_the_fermi_level_percent": {"Pt 5d": 81, "Ag 4d": 1, "the rest": 18}, "states_at_the_fermi_level_per_eV_per_atom_of_its_element": {"Pt 5d": 0.86, "Ag 4d": 0.13, "Zn 3d": 0.014}}, "structure": {"cell": {"a": 3.919, "c": 15.621}, "sites": [["Pt", "1a", 0, 0, 0], ["Pt", "1b", 0, 0, 0.5], ["Pt", "2g", 0, 0, 0.2529], ["Pt", "4i", 0, 0.5, 0.1303], ["Pt", "4i", 0, 0.5, 0.3763], ["Ag", "1c", 0.5, 0.5, 0], ["Zn", "1d", 0.5, 0.5, 0.5], ["Zn", "2h", 0.5, 0.5, 0.2529]], "relaxed_in": "r²SCAN", "starting_structure": "a calculated one from the Alexandria database"}, "ground_state": {"method": "r²SCAN", "program": "our DFT code", "energy_above_hull_meV_per_atom": 18, "magnetic_order": "none"}, "notes_on_the_results": {"notes": ["Within 1.5 eV of the Fermi level the density of states, per eV and atom and averaged over about 0.1 eV, is highest (1.82) at −1.35 eV. It stays above half of that from −2.63 to −0.78 eV, which reaches beyond those 1.5 eV. Within 1.5 eV of the Fermi level it is lowest (0.10) at the upper end of that range."]}, "run_times": {"this_property": ["Our DFT code, r²SCAN single point with density of states (16 atoms, 243 k-points, 1,445-point k-mesh for the density of states): 65 s on 16 vCPUs (Intel Xeon)."]}}